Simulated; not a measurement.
{"formula": "Cs2Cu3ZrF12", "space_group": "P2_1/m", "property": "refractive index and optical absorption", "method": {"name": "r²SCAN by independent particles, moved to HSE06's gap, without excitons, local fields, phonons or spin–orbit coupling", "program": "dft", "known_error": "We have no test on magnets, and in our tests on 54 other crystals with direct gaps over 1.2 eV, it missed the refractive index measured below the gap by 3% on average."}, "notes": ["The onsets share the error of HSE06's gap. In our tests on 44 magnetic insulators of 3d metals, HSE06 missed the measured gap, mostly an edge of absorption, by 0.7 eV on average, and was usually too wide.", "Coordinates of k are in the reciprocal axes of the conventional cell.", "The remaining notes are on the crystal's structure and ground state.", "r²SCAN can choose the wrong magnetic order, or give one to a crystal that really has none."], "caution": "Some of these results are doubtful; see the notes after them.", "values": {"refractive_index_at_long_wavelengths": 1.51, "electronic_permittivity": 2.29, "refractive_index_at_589_nm": 1.53, "refractive_index_at_589_nm_by_polarisation": {"at 33° from a": 1.48, "along b": 1.54, "at 38° from c": 1.56}, "birefringence_at_long_wavelengths": 0.072, "birefringence_at_589_nm": 0.081, "abbe_number": 55, "onset_of_direct_absorption_at_1_per_μm_eV": 4.23, "onset_above_band_gap_eV": 0.09, "onset_of_direct_absorption_at_10_per_μm_eV": 5.66, "direct_absorption_at_589_nm_per_μm": 0, "efficiency_of_an_ideal_solar_cell_0.5_μm_thick_by_direct_absorption_percent": 0.0}, "structure": {"cell": {"a": 7.797, "b": 7.09, "c": 10.307, "beta": 94.78}, "sites": [["Cs", "2e", 0.0143, 0.25, 0.6501], ["Cs", "2e", 0.5566, 0.25, 0.8754], ["Cu", "2a", 0, 0, 0], ["Cu", "2d", 0.5, 0, 0.5], ["Cu", "2e", 0.2184, 0.25, 0.272], ["Zr", "2e", 0.7029, 0.25, 0.2594], ["F", "2e", 0.0154, 0.25, 0.9381], ["F", "2e", 0.4621, 0.25, 0.1721], ["F", "2e", 0.5994, 0.25, 0.4633], ["F", "2e", 0.9394, 0.25, 0.355], ["F", "4f", 0.1407, 0.0518, 0.1577], ["F", "4f", 0.2318, 0.5718, 0.8833], ["F", "4f", 0.2973, 0.0568, 0.394], ["F", "4f", 0.3486, 0.0198, 0.6724]], "relaxed_in": "r²SCAN", "starting_structure": "a measured one from the Crystallography Open Database"}, "ground_state": {"method": "r²SCAN", "program": "dft", "energy_above_hull_meV_per_atom": 0, "magnetic_order": "ferrimagnetic", "kind_of_order_is_decided_in_this_method": false}, "notes_on_the_results": {"notes": ["Every transition is moved up by 3.24 eV, which makes the least direct gap 4.15 eV, as in HSE06. That is also its band gap, to within 0.02 eV.", "The transition across r²SCAN's least direct gap, at the zone-boundary point k = (0.5, 0, −0.5), is forbidden or nearly so: its Kane energy 2|p|²/m is under 0.01 eV. No transition at that point up to 3.0 eV higher has a mean Kane energy of 1 eV.", "Some polarisation reaches 1 per μm at 4.21 eV, and each has done so by 4.63 eV. But they don't all reach it at once until 7.01 eV.", "Up to 11 eV, the mean ε₂, smoothed by 0.1 eV, has 5 peaks, of which the lowest in energy and the most prominent are 0.22 at 4.8 eV, 0.86 at 5.8 eV, 0.59 at 6.3 eV and 0.55 at 8.1 eV.", "The shift exceeds the gap that it corrects, so the strength of the absorption near the edge is uncertain. Where that absorption is strong, the index is uncertain too, even at long wavelengths. In a magnet one shift for all transitions is crude, and those within an ion's own shell, which colour many such crystals, are missing.", "The remaining notes are on the crystal's structure and ground state.", "The magnetic order is undecided, since the lowest states are too close to rank with confidence.", "Without a U, the gap in r²SCAN of a compound with moments on an open d shell can be several times too narrow."]}, "run_times": {"this_property": ["HSE06 single point with band energies (36 atoms, 18 k-points, bands at 8 k-points, spin-polarised): 1.9 min on 32 vCPUs (Intel Xeon).", "r²SCAN single point with independent-particle optics (36 atoms, 72 k-points, 36-point k-mesh for the optics, 299 bands, k·p interpolation between the k-points, spin-polarised): 5.0 min on 16 vCPUs (Intel Xeon).", "r²SCAN single point with independent-particle optics (36 atoms, 72 k-points, 1 k-point for the optics, 57 empty bands, spin-polarised): 3.0 min on 16 vCPUs (Intel Xeon).", "Together these used 3.2 vCPU-hours."]}}